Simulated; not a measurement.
{"formula": "ScVSn", "space_group": "P4/nmm", "property": "electric field gradients and quadrupole couplings", "method": {"name": "r²SCAN", "program": "dft", "known_error": "In our tests on 74 crystals, none a known magnet or with a U, 83 quadrupole couplings lay typically 10% from the measured ones, but small ones can be far off, and in four salts with nearly degenerate d orbitals Fe's Mössbauer splittings were mostly 1.6 to 3 times too large."}, "notes": ["The gradients are for atoms at rest. Vzz is the tensor's principal value of largest size. A coupling is the size of eQVzz/h, for the isotope's tabulated quadrupole moment Q (Stone, IAEA, INDC(NDS)-0833, 2021).", "Spin–orbit coupling is left out, which can move the gradients at and beside Sn. In our tests it moved some heavy elements' by next to nothing, and Bi's in Bi₂Se₃ by over half.", "The gradients are those of the magnetic state, whose order, uneven filling of the orbitals or slight distortion can give a site a gradient or an asymmetry that the structure's symmetry forbids. Where it makes a site's atoms differ, the largest is given. An NQR line leaves out the hyperfine field of that order, which would split it.", "The remaining notes are on the crystal's structure and ground state.", "r²SCAN can give a metal moments that are too large, or that the real one lacks, and can choose the wrong order.", "r²SCAN's large moments on V made several metals' volumes over 5% too large in our tests."], "caution": "Some of these results are doubtful; see the notes after them.", "structure": {"origin_choice": 2, "cell": {"a": 4.052, "c": 7.516}, "sites": [["Sc", "2c", 0.25, 0.25, 0.3403], ["V", "2a", 0.75, 0.25, 0], ["Sn", "2c", 0.25, 0.25, 0.7402]], "relaxed_in": "r²SCAN", "starting_structure": "a guess, made by putting other elements into a known structure and scaling its cell"}, "values": {"sites": {"Sc": {"Vzz_1e21_V_per_m2": -1.15, "asymmetry": 0.0, "isotope": "45Sc", "quadrupole_coupling_size_MHz": 6.13, "highest_NQR_line_MHz": 1.31}, "V": {"Vzz_1e21_V_per_m2": -1.03, "asymmetry": 0.0, "Vzz_axis": "along c", "isotope": "51V", "quadrupole_coupling_size_MHz": 1.29, "highest_NQR_line_MHz": 0.277}, "Sn": {"Vzz_1e21_V_per_m2": 0.02}}}, "ground_state": {"method": "r²SCAN", "program": "dft", "energy_above_hull_meV_per_atom": 58, "magnetic_order": "antiferromagnetic"}, "notes_on_the_results": {"notes": ["By Löwdin's projections, V's d orbitals hold 3.92 electrons, and dxy + dx²−y² − (dxz + dyz)/2 − dz² is −0.02, with z along the axis of Vzz. These counts move charge from anions to cations, so they compare only between sites with like neighbours, and to about 0.03 electron. A positive imbalance makes Vzz more positive, but uneven p orbitals, which aren't counted, often outweigh it.", "At Sc and Sn, a coarser mesh of k-points may change the gradient by up to a quarter, or by 0.04 × 10²¹ V/m² where it is small.", "At Sn the asymmetry comes out as 0.00. Only Vzz is given as a value, and it shows only that the gradient is near zero, since in a metal so small a one may be mostly the k-mesh's noise."]}, "run_times": {"this_property": ["r²SCAN single point with electric field gradients, 2 runs (6 atoms, spin-polarised): 44 s (1,452 k-points) and 67 s (3,150 k-points) on 16 vCPUs (AMD EPYC).", "r²SCAN single point (6 atoms, 720 k-points, spin-polarised): 60 s on 4 vCPUs (AMD EPYC).", "Together these used 34 vCPU-minutes."]}}